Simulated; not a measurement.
{"formula": "CsNiNbO2F4", "space_group": "C2", "property": "magnetic ground state among collinear orders", "method": {"name": "r²SCAN+U (U = 2.4 eV on Ni)", "program": "dft", "known_error": "On oxides and halides with a U in our tests, it told rightly whether a magnet has a net moment or is an antiferromagnet in 158 of 184, missed measured ordered moments by 0.3 μB on average, and gave an order to 10 of 11 that really have none. Its competing phases and elements may have used any of our builds. Put on one zero, their energies agreed within 0.13 meV per atom in nine of ten, but about one magnetic run in fifty ended in another state."}, "notes": ["The moments are spins alone, and a site's is that within a sphere whose radius is about 0.4 of its atom's shortest bond.", "In our tests on five chlorides and bromides, the gap in r²SCAN with a U was up to 1.5 eV too narrow. We have tested no fluoride, whose gap may be several eV too narrow."], "caution": "Some of these results are doubtful; see the notes after them.", "values": {"magnetic_order": "antiferromagnetic", "kind_of_order_is_decided_in_this_method": true, "net_moment_μB_per_formula_unit": 0.0, "site_moments_μB": {"Ni": [1.74, -1.74]}, "list_of_orders": [{"order": "the ground state's order (spins opposed in all of the Ni–Ni pairs at 3.68 Å, all at 3.71 Å, none at 6.46 Å, none at 7.39 Å and all at 7.43 Å)", "energy_meV_per_magnetic_atom": -9.7}, {"order": "spins opposed in all of the Ni–Ni pairs at 3.68 Å, all at 3.71 Å, all at 6.46 Å, none at 7.39 Å and none at 7.43 Å", "energy_meV_per_magnetic_atom": -8.6}, {"order": "spins opposed in none of the Ni–Ni pairs at 3.68 Å, all at 3.71 Å, half at 6.46 Å, all at 7.39 Å and all at 7.43 Å", "energy_meV_per_magnetic_atom": -6.5}, {"order": "spins opposed in none of the Ni–Ni pairs at 3.68 Å, all at 3.71 Å, half at 6.46 Å, all at 7.39 Å and none at 7.43 Å", "energy_meV_per_magnetic_atom": -5.7}, {"order": "parallel spins", "energy_meV_per_magnetic_atom": 0}]}, "structure": {"cell": {"a": 10.402, "b": 10.599, "c": 7.389, "beta": 134.72}, "sites": [["Cs", "2a", 0, 0, 0], ["Cs", "2b", 0, 0.2597, 0.5], ["Ni", "4c", 0.0007, 0.6202, 0.7519], ["Nb", "4c", 0.2427, 0.3778, 0.2602], ["O", "2a", 0, 0.3072, 0], ["O", "2b", 0, 0.9089, 0.5], ["O", "4c", 0.1894, 0.4966, 0.3683], ["F", "2a", 0, 0.6928, 0], ["F", "2b", 0, 0.5535, 0.5], ["F", "4c", 0.2014, 0.4887, 1.0034], ["F", "4c", 0.202, 0.7403, 0.8903], ["F", "4c", 0.2048, 0.7433, 0.5062]], "relaxed_in": "r²SCAN+U (U = 2.4 eV on Ni)", "starting_structure": "a calculated one from the Materials Project"}, "ground_state": {"method": "r²SCAN+U", "program": "dft", "energy_above_hull_meV_per_atom": 2}, "notes_on_the_results": {"notes": ["By their coarse meshes of k-points, the list's energies can be several meV off.", "Spins are opposed in all of the Ni–Ni pairs at 3.68 Å and in all at 3.71 Å. The spins form alternating (1 0 −1) layers, 3.7 Å apart.", "This is the lowest state found from ten collinear starts. The list's distances and energies, per Ni, are from rougher runs with fewer k-points, on the structure relaxed from parallel spins. With the full k-points, and relaxed only where that promised a gain, this state lies 9.7 meV per Ni below parallel spins. Relaxing this order promised next to no gain, so its structure is the one to which the parallel start relaxed. The list leaves out further states, from −3.9 up."]}}